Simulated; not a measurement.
{"formula": "NbIrS4", "space_group": "Pmn2_1", "property": "refractive index and optical absorption", "method": {"name": "r²SCAN+rVV10 by independent particles, moved to HSE06's gap, without excitons, local fields, phonons or spin–orbit coupling", "program": "dft", "known_error": "In our tests on 54 crystals with direct gaps over 1.2 eV, it missed the refractive index measured below the gap by 3% on average, while Abbe numbers were about a quarter too high, and absorption near the edge was often only half the measured."}, "notes": ["The onsets share the error of HSE06's gap. In our tests on nine compounds of Pd, Pt or Ir without moments, none an oxide, fluoride or chloride, HSE06 missed the measured gap by 0.3 eV on average, either way.", "Coordinates of k are in the reciprocal axes of the conventional cell."], "caution": "Some of these results are doubtful; see the notes after them.", "values": {"refractive_index_at_long_wavelengths": 3.5, "electronic_permittivity": 12.3, "refractive_index_at_589_nm": 3.39, "refractive_index_at_589_nm_by_polarisation": {"along a": 3.26, "along b": 3.8, "along c": 3.09}, "birefringence_at_long_wavelengths": 1.0, "birefringence_at_589_nm": 0.708, "abbe_number": null, "onset_of_direct_absorption_at_1_per_μm_eV": 0.93, "onset_above_band_gap_eV": 0.07, "onset_of_direct_absorption_at_10_per_μm_eV": 1.33, "direct_absorption_at_589_nm_per_μm": 6.8, "efficiency_of_an_ideal_solar_cell_0.5_μm_thick_by_direct_absorption_percent": 27.4}, "structure": {"cell": {"a": 3.474, "b": 11.287, "c": 11.796}, "sites": [["Ir", "2a", 0, 0.0348, 0], ["Ir", "2a", 0, 0.2421, 0.496], ["Nb", "2a", 0, 0.5507, 1.0029], ["Nb", "2a", 0, 0.7575, 0.4954], ["S", "2a", 0, 0.0583, 0.3949], ["S", "2a", 0, 0.1867, 0.8596], ["S", "2a", 0, 0.3487, 0.1102], ["S", "2a", 0, 0.3921, 0.6385], ["S", "2a", 0, 0.5555, 0.3895], ["S", "2a", 0, 0.7003, 0.8656], ["S", "2a", 0, 0.8513, 0.1004], ["S", "2a", 0, 0.9093, 0.6308]], "relaxed_in": "r²SCAN+rVV10", "starting_structure": "a guess, made by putting other elements into another crystal's structure, and relaxing or resizing it with learned potentials"}, "ground_state": {"method": "r²SCAN+rVV10", "program": "dft", "energy_above_hull_meV_per_atom": 0, "magnetic_order": "none"}, "notes_on_the_results": {"notes": ["Every transition is moved up by 0.48 eV, which makes the least direct gap 0.92 eV, as in HSE06. The band gap in HSE06 is 0.87 eV, and without phonons nothing is absorbed between the two.", "The transition across r²SCAN+rVV10's least direct gap, at a point near k = (0, 0.5, 0.22), is weak: its Kane energy 2|p|²/m is 0.01 eV, as a mean over polarisations (0.00 along a, 0.01 along b and 0.02 along c). That is summed over the 2 transitions within about 0.03 eV of the lowest. The first transition at that point whose mean Kane energy is 1 eV or more lies 0.42 eV higher.", "The polarisations' onsets lie close together: their spread, from where one reaches 1 per μm to where all do, is 0.04 eV.", "Up to 8 eV, the mean ε₂, smoothed, has peaks of 7.0 at 1.5 eV and 13 at 3.9 eV.", "Light of 589 nm lies above the direct gap, so the index there is the real part of a complex one, which we haven't tested and which can change fast with the wavelength. The mean index rises by 0.7192 from 656 to 486 nm, for an Abbe number of 3.3, which doesn't count, since the crystal absorbs at or near those wavelengths.", "Sunlight (AM1.5G) offers 52.1 mA/cm² above the band gap of 0.87 eV, of which a film 500 nm thick on a mirror, with no reflection at its front, absorbs 51.3 by direct transitions. With only the radiative loss of a perfect absorber with that gap, a film's efficiency would be 27.4%. That is as uncertain as the absorption near the edge.", "The shift exceeds the gap that it corrects, so the strength of the absorption near the edge is uncertain. Local fields would lower the index and the absorption most for light polarised perpendicular to its layers. In our tests on four layered semiconductors, that index less the one within the layers was 0.2 to 0.6 too high, so a large birefringence may be half the real one, and a small one many times too small or of the wrong sign. If p, d or f levels of Ir form a band edge, spin–orbit coupling mixes them, which can brighten a weak or forbidden transition, though not one that parity forbids.", "The remaining notes are on the crystal's structure and ground state.", "Learned potentials relaxed some other structures of this formula and put them higher, and DFT didn't calculate them, so one may still be lower.", "In r²SCAN+rVV10, a gap as narrow as this crystal's is often half the real one, or less."]}, "run_times": {"this_property": ["HSE06 single point with band energies (24 atoms, 32 k-points, bands at 2 k-points): 74 s on 32 vCPUs (AMD EPYC).", "HSE06 single point (24 atoms, 32 k-points): 2.3 min on 32 vCPUs (AMD EPYC).", "r²SCAN+rVV10 single point with independent-particle optics, 2 runs (24 atoms, 90 k-points): 41 s (1 k-point for the optics, 69 empty bands) and 9.7 min (130 empty bands) on 16 vCPUs (AMD EPYC).", "Together these used 4.6 vCPU-hours."]}}